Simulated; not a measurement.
{"formula": "BAsO3", "space_group": "P2_1/c", "property": "phonon spectrum", "method": {"name": "harmonic phonons by finite displacements in r²SCAN+rVV10", "program": "The DFT code for the forces and phonopy 4.13 for the dynamical matrices, with our own scripts for the force constants, their interpolation and the sums", "known_error": "In our tests of r²SCAN on insulators without moments, the highest optical frequency at Γ, without any longitudinal shift, was typically 1.3% from the measured one (91 crystals) and the entropy at 298 K 1.2% (62), with nine in ten within about 6 and 4%, but one soft polar mode was 30% too low. Those tests had phonopy's usual interpolation, and not this one, which hasn't been tested against measurement. It's least sure for the softest sound waves, which it can make too stiff or too soft, and so for the displacements, above all in layers, chains or molecules."}, "notes": ["The force constants are from frozen waves at 8 distinct wavevectors, on a superlattice that is at least 9 Å across. One further wave was calculated apart, and the interpolation doesn't use it.", "The LO–TO splitting is from Born charges and ε∞ found by perturbation theory with r²SCAN.", "The optical frequencies at Γ are without the shift of the longitudinal modes.", "The sums over the modes are given whether or not the crystal survives to each temperature, and leave out anharmonicity and thermal expansion.", "An instability between the calculated wavevectors could be missed, as could a weak one to a uniform strain.", "The Debye temperature is that of a Debye spectrum with the same mean frequency, and can lie far from the usual one, which rests on the sound waves.", "Wavevectors q are in the reciprocal axes of the conventional cell.", "The remaining notes are on the crystal's structure and ground state.", "The gap in r²SCAN+rVV10 is typically 20 to 30% too narrow, by our tests."], "caution": "Some of these results are doubtful; see the notes after them.", "values": {"has_imaginary_modes": false, "highest_frequency_cm-1": 1414, "optical_frequencies_at_gamma_cm-1": [81, 89, 98, 106, 108, 122, 148, 150, 172, 174, 202, 206, 208, 211, 241, 246, 247, 264, 276, 276, 296, 299, 315, 318, 350, 446, 447, 456, 461, 507, 520, 530, 540, 579, 584, 606, 608, 678, 681, 685, 687, 712, 715, 745, 748, 993, 1000, 1001, 1002, 1225, 1225, 1231, 1246, 1248, 1302, 1326, 1338], "highest_longitudinal_frequency_at_gamma_cm-1": 1414, "frequencies_at_zone_boundary_cm-1": {"q = (1/2, 0, 0)": [36, 42, 56, 73, 84, 89, 106, 119, 120, 149, 159, 162, 195, 196, 197, 218, 223, 240, 241, 246, 265, 273, 278, 294, 299, 304, 318, 353, 464, 468, 469, 483, 504, 521, 528, 544, 582, 582, 599, 614, 676, 688, 691, 692, 711, 714, 731, 741, 1002, 1002, 1003, 1005, 1224, 1227, 1231, 1244, 1251, 1299, 1376, 1394], "q = (0, 0, 1/2)": [44, 44, 65, 65, 88, 88, 106, 106, 148, 148, 167, 167, 176, 176, 205, 205, 226, 226, 245, 245, 271, 271, 282, 282, 310, 310, 344, 344, 446, 446, 459, 459, 530, 530, 548, 548, 595, 595, 599, 599, 683, 683, 692, 692, 715, 715, 751, 751, 996, 996, 1002, 1002, 1227, 1227, 1246, 1246, 1314, 1314, 1339, 1339], "q = (1/2, 0, 1/2)": [50, 50, 77, 77, 92, 92, 108, 108, 140, 140, 171, 171, 186, 186, 195, 195, 229, 229, 239, 239, 271, 271, 283, 283, 299, 299, 342, 342, 464, 464, 469, 469, 532, 532, 544, 544, 583, 583, 602, 602, 677, 677, 694, 694, 712, 712, 737, 737, 1002, 1002, 1004, 1004, 1226, 1226, 1240, 1240, 1287, 1287, 1389, 1389], "q = (0, 1/2, 1/2)": [51, 51, 77, 77, 95, 95, 118, 118, 127, 127, 167, 167, 191, 191, 198, 198, 217, 217, 242, 242, 271, 271, 302, 302, 311, 311, 326, 326, 442, 442, 458, 458, 531, 531, 538, 538, 571, 571, 600, 600, 677, 677, 688, 688, 716, 716, 749, 749, 1001, 1001, 1002, 1002, 1233, 1233, 1243, 1243, 1316, 1316, 1330, 1330], "q = (0, 1/2, 0)": [52, 52, 83, 83, 94, 94, 113, 113, 150, 150, 170, 170, 179, 179, 206, 206, 223, 223, 227, 227, 273, 273, 293, 293, 302, 302, 338, 338, 443, 443, 464, 464, 514, 514, 547, 547, 576, 576, 607, 607, 676, 676, 689, 689, 714, 714, 750, 750, 994, 994, 1008, 1008, 1228, 1228, 1246, 1246, 1286, 1286, 1363, 1363], "q = (1/2, 1/2, 0)": [64, 64, 86, 86, 96, 96, 117, 117, 137, 137, 180, 180, 193, 193, 206, 206, 223, 223, 228, 228, 269, 269, 275, 275, 303, 303, 338, 338, 467, 467, 470, 470, 509, 509, 544, 544, 580, 580, 608, 608, 678, 678, 688, 688, 713, 713, 736, 736, 997, 997, 1011, 1011, 1228, 1228, 1242, 1242, 1286, 1286, 1375, 1375], "q = (1/2, 1/2, 1/2)": [72, 72, 77, 77, 100, 100, 106, 106, 136, 136, 161, 161, 202, 202, 209, 209, 218, 218, 235, 235, 266, 266, 287, 287, 307, 307, 329, 329, 463, 463, 468, 468, 531, 531, 532, 532, 574, 574, 602, 602, 681, 681, 687, 687, 715, 715, 735, 735, 1003, 1003, 1005, 1005, 1231, 1231, 1238, 1238, 1304, 1304, 1360, 1360]}, "dispersion_cm-1": {"(ζ, 0, 0)": {"ζ = 0": [0, 0, 0, 81, 89, 98, 106, 108, 124, 148, 150, 174, 190, 201, 206, 208, 211, 241, 246, 247, 264, 276, 277, 296, 301, 315, 318, 350, 447, 456, 461, 482, 507, 527, 530, 540, 582, 584, 606, 608, 681, 685, 687, 698, 712, 715, 745, 749, 1000, 1001, 1002, 1002, 1225, 1225, 1234, 1246, 1248, 1326, 1338, 1376], "ζ = 1/4*": [24, 28, 49, 67, 95, 95, 105, 111, 121, 150, 153, 171, 191, 200, 202, 213, 216, 236, 244, 251, 265, 275, 277, 295, 302, 305, 319, 352, 457, 462, 464, 483, 505, 525, 528, 542, 582, 583, 602, 612, 678, 687, 688, 696, 712, 713, 739, 745, 1001, 1002, 1003, 1004, 1224, 1226, 1233, 1245, 1250, 1307, 1372, 1376], "ζ = 1/2": [36, 42, 56, 73, 84, 89, 106, 119, 120, 149, 159, 162, 195, 196, 197, 218, 223, 240, 241, 246, 265, 273, 278, 294, 299, 304, 318, 353, 464, 468, 469, 483, 504, 521, 528, 544, 582, 582, 599, 614, 676, 688, 691, 692, 711, 714, 731, 741, 1002, 1002, 1003, 1005, 1224, 1227, 1231, 1244, 1251, 1299, 1376, 1394]}, "(0, ζ, 0)": {"ζ = 0": [0, 0, 0, 81, 89, 98, 106, 108, 122, 150, 150, 172, 174, 202, 206, 208, 211, 241, 246, 247, 264, 276, 276, 296, 299, 315, 337, 350, 446, 452, 456, 461, 507, 520, 531, 540, 579, 584, 608, 632, 678, 681, 685, 690, 712, 722, 745, 748, 993, 1000, 1001, 1002, 1225, 1231, 1246, 1248, 1302, 1305, 1326, 1387], "ζ = 1/4*": [29, 60, 61, 79, 91, 96, 105, 115, 135, 148, 159, 173, 177, 194, 203, 206, 214, 233, 236, 242, 269, 271, 280, 298, 308, 312, 321, 351, 445, 448, 460, 463, 512, 516, 539, 545, 576, 581, 612, 615, 678, 679, 683, 692, 717, 720, 730, 760, 996, 996, 1002, 1006, 1226, 1229, 1245, 1250, 1290, 1296, 1342, 1379], "ζ = 1/2": [52, 52, 83, 83, 94, 94, 113, 113, 150, 150, 170, 170, 179, 179, 206, 206, 223, 223, 227, 227, 273, 273, 293, 293, 302, 302, 338, 338, 443, 443, 464, 464, 514, 514, 547, 547, 576, 576, 607, 607, 676, 676, 689, 689, 714, 714, 750, 750, 994, 994, 1008, 1008, 1228, 1228, 1246, 1246, 1286, 1286, 1363, 1363]}, "(0, 0, ζ)": {"ζ = 0": [0, 0, 0, 81, 89, 98, 106, 108, 129, 148, 150, 174, 174, 201, 206, 208, 211, 241, 247, 247, 264, 276, 284, 296, 300, 315, 318, 350, 447, 456, 456, 461, 507, 530, 540, 571, 584, 587, 606, 608, 681, 685, 687, 698, 712, 715, 745, 757, 994, 1000, 1001, 1002, 1225, 1225, 1246, 1248, 1302, 1326, 1338, 1340], "ζ = 1/4*": [24, 36, 38, 70, 94, 96, 107, 109, 135, 143, 154, 174, 175, 196, 204, 207, 214, 238, 245, 246, 263, 278, 280, 289, 305, 313, 329, 350, 446, 450, 458, 460, 516, 534, 539, 563, 589, 590, 601, 606, 682, 685, 688, 696, 713, 715, 747, 756, 994, 998, 1002, 1002, 1226, 1226, 1246, 1248, 1305, 1323, 1339, 1340], "ζ = 1/2": [44, 44, 65, 65, 88, 88, 106, 106, 148, 148, 167, 167, 176, 176, 205, 205, 226, 226, 245, 245, 271, 271, 282, 282, 310, 310, 344, 344, 446, 446, 459, 459, 530, 530, 548, 548, 595, 595, 599, 599, 683, 683, 692, 692, 715, 715, 751, 751, 996, 996, 1002, 1002, 1227, 1227, 1246, 1246, 1314, 1314, 1339, 1339]}}, "density_of_states": {"bin_width_cm-1": 100, "percent_of_modes": [10, 14, 17, 6, 7, 11, 9, 7, 0, 2, 4, 0, 9, 4, 0]}, "mean_frequency_cm-1": 527, "mean_frequency_by_element_cm-1": {"B": 892, "As": 233, "O": 504}, "debye_temperature_of_the_mean_frequency_K": 1011, "widest_gap_cm-1": 233, "branch_groups": [{"branches": 20, "range_cm-1": [0, 251], "kinetic_energy_percent": {"O": 54, "As": 40}}, {"branches": 8, "range_cm-1": [262, 353], "kinetic_energy_percent": {"O": 68, "As": 24}}, {"branches": 4, "range_cm-1": [442, 490], "kinetic_energy_percent": {"O": 67, "As": 23, "B": 11}}, {"branches": 8, "range_cm-1": [504, 632], "kinetic_energy_percent": {"O": 79, "B": 11, "As": 11}}, {"branches": 8, "range_cm-1": [674, 760], "kinetic_energy_percent": {"O": 58, "B": 39}}, {"branches": 4, "range_cm-1": [993, 1012], "kinetic_energy_percent": {"O": 98}}, {"branches": 8, "range_cm-1": [1222, 1414], "kinetic_energy_percent": {"B": 73, "O": 27}}], "zero_point_energy_meV_per_atom": 98.0, "vibrational_free_energy_meV_per_atom": {"50 K": 98, "100 K": 96, "200 K": 88, "298 K": 74, "600 K": 0, "1000 K": -149}, "vibrational_entropy_J_per_K_mol_atoms": {"50 K": 1.5, "100 K": 4.7, "200 K": 11.2, "298 K": 16.7, "600 K": 29.7, "1000 K": 41.1}, "isochoric_heat_capacity_J_per_K_mol_atoms": {"50 K": 2.9, "100 K": 6.7, "200 K": 12.1, "298 K": 15.6, "600 K": 21.0, "1000 K": 23.3}, "isochoric_specific_heat_at_298_K_J_per_g_K": 0.585, "mean_on_site_force_constant_N_per_m": {"B": 615, "As": 379, "O": 346}, "rms_displacement_along_one_axis_at_298_K_Å": {"B": 0.1, "As": 0.097, "O": 0.118}, "rms_displacement_along_one_axis_at_0_K_Å": {"B": 0.056, "As": 0.041, "O": 0.062}, "rms_displacement_by_axis_at_298_K_Å": {"B": {"a": 0.097, "b": 0.101, "c": 0.095}, "As": {"a": 0.103, "b": 0.093, "c": 0.088}, "O": {"a": 0.113, "b": 0.117, "c": 0.111}}}, "structure": {"cell": {"a": 6.453, "b": 4.891, "c": 8.257, "beta": 106.56}, "sites": [["B", "4e", 0.2085, 0.2431, 0.1276], ["As", "4e", 0.234, 0.6528, 0.3826], ["O", "4e", 0.0536, 0.0861, 0.1684], ["O", "4e", 0.2723, 0.4954, 0.1972], ["O", "4e", 0.31, 0.151, 0.0133]], "relaxed_in": "r²SCAN+rVV10", "starting_structure": "a calculated one from the Open Quantum Materials Database"}, "ground_state": {"method": "r²SCAN+rVV10", "program": "dft", "energy_above_hull_meV_per_atom": 44, "magnetic_order": "none"}, "notes_on_the_results": {"notes": ["For the interpolation, each force constant, apart from the dipoles' part, which is summed by Ewald's method, is shared among its pair's periodic images, with weights that fall as the seventh power of their distance, and the shares are then adjusted to meet Born and Huang's conditions of rotational invariance and zero stress. That leaves the modes at the superlattice's own wavevectors as they were calculated.", "Calculated apart, the lowest mode is 21 cm⁻¹ at q = (1/8, 1/8, −1/4), where the interpolation gives 25.", "The zone's boundary is listed only where a wave doubles the cell. The softest mode there has 55% of its kinetic energy on As and 36% on O, and moves the atoms mostly along b. O moves furthest.", "The displacements are rough, since they rest on long waves that slide layers, chains or molecules past one another.", "The dispersion's lines are in the reciprocal axes of the conventional cell, and run from Γ up to the wave that doubles the primitive cell. A point with * is interpolated, which is least sure for the lowest branches, and can make a real mode imaginary, or an imaginary one real. At ζ = 0 the longitudinal modes have their shift for that direction. On a superlattice under 10 Å across, a low mode with * can be off by half or more, as one was in our test of HfVGe."]}, "run_times": {"this_property": ["r²SCAN+rVV10 single point, 2 runs (20 atoms): 20 s (64 k-points) and 29 s (72 k-points) on 4 vCPUs (AMD EPYC).", "r²SCAN+rVV10 single point, 168 runs: from 5 s (20 atoms, 64 k-points) to 1.8 min (160 atoms, 9 k-points) on 16 vCPUs, summing to 71 min.", "r²SCAN DFPT permittivity and Born charges with their ground state (20 atoms, 36 k-points, further k-points of its own for the field's response): 13 s on 16 vCPUs (AMD EPYC).", "phonopy, phonon spectrum and thermal properties from given force constants (20 atoms): 8 s on 4 vCPUs (AMD EPYC).", "phonopy, phonon spectrum and thermal properties from given force constants (20 atoms): 49 s on 1 vCPU (Intel Xeon).", "phonopy, phonon density of states from given force constants (20 atoms): 16 s on 1 vCPU (Intel Xeon).", "phonopy, phonon dispersion from given force constants (20 atoms): 1 s on 1 vCPU (Intel Xeon).", "Together these used 19 vCPU-hours."]}}